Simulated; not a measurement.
{"formula": "Fe3Ga", "space_group": "I4/mmm", "property": "magnetic ground state among collinear orders", "method": {"name": "r²SCAN", "program": "dft", "known_error": "On metals of V to Ni other than oxides and halides in our tests, it told rightly whether a magnet has a net moment or is an antiferromagnet in 82 of 96, made strong magnets' net moments 14% too large on average, and gave moments to 13 of 22 that have no magnetic order. Its competing phases and elements may have used any of our builds. Put on one zero, their energies agreed within 0.13 meV per atom in nine of ten, but about one magnetic run in fifty ended in another state."}, "notes": ["The moments are spins alone, and a site's is that within a sphere whose radius is about 0.4 of its atom's shortest bond.", "A label such as Fe1 counts that element's sites, in the structure's order.", "Moments that are too large can reverse the polarisation's sign, as they do in iron.", "r²SCAN puts the magnetic metals Cr, Fe and Co too low in energy beside many of their compounds, so one that has been made can seem unstable, most of all where that element is among its competing phases.", "In our tests r²SCAN made most magnetic metals' net moments too large, a few by over half. A weak moment can be several times too large, and even a large one may not be real."], "caution": "Some of these results are doubtful; see the notes after them.", "values": {"magnetic_order": "ferromagnetic", "kind_of_order_is_decided_in_this_method": true, "net_moment_μB_per_formula_unit": 7.55, "magnetisation_T": 1.81, "site_moments_μB": {"Fe1": 2.62, "Fe2": 2.68, "Ga": -0.11}, "spin_polarisation_at_fermi_level_percent": -30, "list_of_orders": [{"order": "parallel spins", "energy_meV_per_magnetic_atom": 0}, {"order": "spins opposed in 1/4 of the Fe1–Fe2 pairs at 2.54 Å, half of the Fe2–Fe2 pairs at 2.70 Å and none at 3.34 Å", "energy_meV_per_magnetic_atom": 108}, {"order": "spins opposed in 1/4 of the Fe1–Fe2 pairs at 2.54 Å, half of the Fe2–Fe2 pairs at 2.70 Å and half at 3.34 Å", "energy_meV_per_magnetic_atom": 157}, {"order": "spins opposed in all of the Fe1–Fe2 pairs at 2.54 Å, none of the Fe2–Fe2 pairs at 2.70 Å and none at 3.34 Å", "energy_meV_per_magnetic_atom": 364}]}, "structure": {"cell": {"a": 3.822, "c": 6.654}, "sites": [["Fe", "2a", 0, 0, 0], ["Fe", "4d", 0, 0.5, 0.25], ["Ga", "2b", 0, 0, 0.5]], "relaxed_in": "r²SCAN", "starting_structure": "a calculated one from the Open Quantum Materials Database"}, "ground_state": {"method": "r²SCAN", "program": "dft", "energy_above_hull_meV_per_atom": 40}, "notes_on_the_results": {"notes": ["By their coarse meshes of k-points, the list's energies can be several meV off.", "The polarisation is averaged over about 0.1 eV, and is negative since it favours the minority spin.", "The crystal lies 40 meV per atom above another structure of this formula, a measured one (COD 1525358) in space group Pm-3m.", "This is the lowest state found from 11 collinear starts. The list's distances and energies, per Fe, are from rougher runs with fewer k-points, on the structure relaxed from parallel spins. With the two compared states relaxed and with the full k-points, the best other state of this shape (spins opposed in half of the Fe1–Fe2 pairs at 2.54 Å, half of Fe2–Fe2 at 2.70 Å and none at 3.34 Å) lies 142 meV per Fe higher. One opposed order ends in a cell of another shape, which differs from this one by a strain of up to 22%, and lies 114 meV per Fe above this state. That isn't a coupling of the spins. An order that turns over less often, as with two layers up and two down, or unevenly, as with one spin in four, lies closer to parallel spins, at +91 meV per Fe with the full k-points, but isn't counted as the best other state. The list leaves out further states, from +172 up."]}}